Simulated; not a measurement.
{"formula": "Y5TeSe5", "space_group": "C2/m", "property": "relaxed structure and formation energy", "method": {"name": "r²SCAN+rVV10", "program": "dft"}, "notes": ["A learned potential took the relaxation's first steps, and DFT finished it. No distortion of lower symmetry was looked for, except any that an order of spins or orbitals brings, so the crystal may be unstable against one.", "The values with spin–orbit coupling rest on a further run, with no atom moved. All the others leave it out.", "The hull is built from a list of measured and predicted phases of these elements, in the same method. Most of those were relaxed by a learned potential and then loosely by DFT, which in a few left the potential's cell as it was.", "In our tests the cohesive energies of 22 transition metals missed by 0.4 eV per atom on average, and a compound carries its elements' errors in proportion.", "The states at the Fermi level are averaged over about 0.1 eV.", "A label such as Y1 counts that element's sites, in the structure's order.", "The formation energy is relative to hcp Y (ferromagnetic in r²SCAN+rVV10, unlike the real metal; the moments lower that metal by about 40 meV per Y atom), trigonal Te and trigonal Se.", "Our list of phases has no other structure of this formula, so none was compared."], "structure": {"cell": {"a": 12.906, "b": 5.816, "c": 8.198, "beta": 108.13}, "sites": [["Y", "2a", 0, 0, 0], ["Y", "4i", 0.3308, 0, 0.6521], ["Y", "4i", 0.3338, 0, 0.182], ["Te", "2b", 0, 0.5, 0], ["Se", "2d", 0, 0.5, 0.5], ["Se", "4i", 0.1613, 0, 0.3346], ["Se", "4i", 0.1711, 0, 0.8378]], "relaxed_in": "r²SCAN+rVV10", "before_relaxation": {"source": "a calculated one from the Alexandria database", "space_group": "C2/m", "cell": {"a": 12.979, "b": 5.859, "c": 8.253, "beta": 108.06}, "sites": [["Y", "2a", 0, 0, 0], ["Y", "4i", 0.3297, 0, 0.6517], ["Y", "4i", 0.3328, 0, 0.1816], ["Te", "2b", 0, 0.5, 0], ["Se", "2d", 0, 0.5, 0.5], ["Se", "4i", 0.1607, 0, 0.3347], ["Se", "4i", 0.171, 0, 0.8382]]}}, "values": {"formation_energy_eV_per_atom": -2.021, "energy_above_hull_meV_per_atom": 59, "cohesive_energy_eV_per_atom": 5.45, "band_gap_eV": 0.0, "states_at_fermi_level_per_eV_per_atom": 0.34, "unenhanced_sommerfeld_coefficient_mJ_per_K2_per_mol_of_atoms": 0.8, "density_g_per_cm3": 5.49, "volume_Å3_per_atom": 26.58, "magnetic_order": "none", "formation_energy_with_spin_orbit_eV_per_atom": -2.018, "band_gap_with_spin_orbit_eV": 0.0, "states_at_fermi_level_with_spin_orbit_per_eV_per_atom": 0.34, "dimensions_of_bonding": 3, "is_polar": false, "nearest_neighbours_Å": {"Y–Se": 2.81, "Y–Te": 2.91}, "neighbours": {"Y1": "4 Se (2 at 2.88 and 2 at 2.91 Å) and 2 Te at 2.91 Å [YSe₄Te₂ octahedron]", "Y2 and Y3": "5 Se at 2.81 to 2.95 Å and 1 Te at 2.97 to 3.00 Å [YSe₅Te octahedron, angles 86 to 94°]", "Te": "6 Y (2 at 2.91, 2 at 2.97 and 2 at 3.00 Å)", "Se1": "4 Y (2 at 2.81 and 2 at 2.83 Å)", "Se2": "5 Y at 2.83 to 2.91 Å", "Se3": "5 Y (3 at 2.91, 1 at 2.92 and 1 at 2.95 Å)"}, "shortest_distances_of_other_pairs_Å": {"Y–Y": 3.87}, "lowest_mixture_of_other_formulas": [{"formula": "Y5Se6", "space_group": "C2/m", "share_of_atoms": 0.833, "formation_energy_eV_per_atom": -2.163, "structure_is_from": "Alexandria"}, {"formula": "Y5Te6", "space_group": "C2/m", "share_of_atoms": 0.167, "formation_energy_eV_per_atom": -1.663, "structure_is_from": "Alexandria"}], "energy_above_that_mixture_meV_per_atom": 59}, "notes_on_the_results": {"notes": ["Through its 2 Te and 4 Se, Y1 shares edges with 10 Y, and corners with 6 Y (Y–Se/Te–Y 176 to 180°). Through its 1 Te and 5 Se, Y2 shares edges with 9 Y, and corners with 6 Y (Y–Se/Te–Y 175 to 180°). Through its 1 Te and 5 Se, Y3 shares edges with 10 Y, and corners with 4 Y (Y–Se/Te–Y 174 to 180°).", "No lower state came from starting with parallel spins."], "on_the_method": {"known_error": "On compounds with a large volume per atom in our tests, it missed measured formation enthalpies by 0.06 eV per atom and volumes by 1.7% on average. Its competing phases and elements may have used any of our builds. Put on one zero, their energies agreed within 0.13 meV per atom in nine of ten, but about one magnetic run in fifty ended in another state."}}, "run_times": {"relaxation_and_ground_state": ["The learned potential PET-MAD, first guess at the structure, which DFT may not use (11 atoms): 19 s on 4 vCPUs (AMD EPYC).", "r²SCAN+rVV10 single point (11 atoms, 36 k-points, spin-polarised): 14 s on 4 vCPUs (AMD EPYC).", "r²SCAN+rVV10 single point, 4 runs (11 atoms): from 7 s (120 k-points, light settings) to 13 s (288 k-points) on 16 vCPUs (AMD EPYC), summing to 42 s.", "r²SCAN+rVV10 relaxation (11 atoms, 162 k-points, 5 steps): 21 s on 16 vCPUs (AMD EPYC).", "r²SCAN+rVV10 single point with band energies (11 atoms, 180 k-points, bands at 252 k-points): 21 s on 16 vCPUs (AMD EPYC).", "r²SCAN+rVV10 single point with density of states (11 atoms, 75 k-points, 600-point k-mesh for the density of states): 12 s on 16 vCPUs (AMD EPYC).", "r²SCAN+rVV10+SOC single point with density of states (11 atoms, 75 k-points, 600-point k-mesh for the density of states): 66 s on 16 vCPUs (AMD EPYC).", "Together these used 45 vCPU-minutes."]}}